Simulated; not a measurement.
{"title": "Dissociative adsorption, on bare GaAs(110): AlMe₃ monomer dissociates at its bond to Me", "sort": "dissociative adsorption", "process": "Steps of this sort occur in chemical vapour and atomic layer deposition. These molecules and this surface are one of many combinations that were calculated for comparison, and need not be a working process.", "equation": "AlMe₃ → AlMe₂* + Me*", "notation": "A star marks what is bound to the surface. Me is methyl. AlMe₃ arrives as a monomer. Such compounds can form dimers or chains, and the energies leave out what it takes to part those.", "surface": "bare GaAs(110)", "molecules": ["AlMe₃, trimethylaluminium (TMA)"], "series": [{"series": "on several surfaces: AlMe₃ monomer dissociates at its bond to Me", "what_changes": "the surface", "here": "bare GaAs(110)"}, {"series": "on bare GaAs(110): MMe₃ dissociates at its bond to Me", "what_changes": "the central atom M", "here": "Al (monomer)"}], "method": {"slab": "The slab was cut from the bulk crystal, with 5 atomic layers and a bare, relaxed back. The lowest 2 are held. The cell has r²SCAN+rVV10's own lattice constants. For this record DFT relaxed all but the 24 held atoms of the slab's 60 (Ga₃₀As₃₀), in a periodic cell of 11.98 by 11.30 Å at 90° (1.35 nm²) that is 27.5 Å high.", "dft": "Plane-wave PAW DFT in our DFT code, with a cutoff of 510 eV (around which the plane waves fade out), a 2×2 mesh of k-points shifted from Γ by 0.5 and 0.5 of a step, Gaussian smearing of 0.01 eV and a dipole correction. Each gas is one molecule in a box, at the same cutoff. Structures were converged on r²SCAN+rVV10's own forces, to 0.03 eV/Å unless a doubt says otherwise, by our optimiser, in which a learned potential only chooses the next point. Each energy is then a single point with a search for lower electronic states, magnetic ones included. The values in HSE06-D3(BJ), rev-vdW-DF2, RPBE and ωB97M-V are such single points on r²SCAN+rVV10's structures, and not those methods' own minima or saddles. RPBE has no dispersion term, so can put a state that dispersion binds, as it does a large adsorbed molecule, far too high.", "search": "Paths were searched with the potential PET-MAD (PET-MAD-S 1.6, learned from r²SCAN without spin), with D3(BJ) added. From 4 choices of reacting atoms it relaxed 200 poses with the bonds half made, tried to climb from 12 of them to saddles, and drove the bonds from 20 other starts, and found 27 paths, repeats included. The choices were of these sorts: with the molecule's Al brought to an As atom bonded to three Ga, and its C to a Ga atom bonded to three As, across the bond between those; with the molecule's Al brought to an As atom bonded to four Ga, and its C to a Ga atom bonded to three As, across the bond between those. A second learned potential made 123 further searches for saddles and relaxed 200 poses of the adsorbed gas. 6 of the lowest paths were then tried in DFT. The record gives one that runs downhill from the gas if there is one, and otherwise the lowest, preferring those without side reactions. Each saddle has a negative curvature in DFT, and was followed down on both sides. A lower path, or another reaction altogether, may exist. Any barrier between the gas and the path's start wasn't searched for in DFT.", "zero_point_terms": "They are harmonic, from the vibrations of 19 atoms at and around the reacting bonds, with all the others held. Each is for r²SCAN+rVV10's own states, and needn't suit a method whose value is between others.", "warnings": "The optimiser's points go through the program's interface for dynamics, which can warn of a trajectory's energy whenever the search jumps to an unrelated structure. A real change of electronic state at a given structure shows against its single point, and is then listed as a doubt."}, "known_errors": ["This sort of step missed our check against measurements. Against 2 measured activation energies of water's and methanol's sticking on Si(001), with zero-point terms added, r²SCAN+rVV10 was off by 0.45 eV on average (123% of their mean size), and too low in each. On the same structures the error was 0.27 eV (74%) in HSE06-D3(BJ), 0.33 eV (92%) in rev-vdW-DF2, 0.15 eV (40%) in RPBE. An apparent activation energy of sticking is only a rough measure of the saddle's energy from the gas. No precursor was checked.", "In 97 random steps of this kind, searched with one potential, a second search with twice the tries found a path more than 0.1 eV lower, or one with no barrier, in 16, where barriers averaged 0.9 eV. Three slower ones hadn't ended, and neither search can find a mechanism that wasn't among its routes.", "On our structures, mostly of non-metals, VASP's single points repeated 133 of r²SCAN+rVV10's barriers to 0.008 eV on average (1% of their mean size), and 159 reaction energies to 0.012 eV (1%). A finer k-mesh moved such values by under 0.01 eV on average (under 1%), and by 0.17 eV at most.", "Energies are electronic ones, extrapolated to no smearing, with no zero-point, thermal or entropy terms and no spin–orbit coupling. They hold for this slab and coverage, and the slab's size wasn't varied for this case."], "reacting_bonds": {"site_and_mechanism": "with the molecule's Al brought to an As atom bonded to three Ga, and its C to a Ga atom bonded to three As, across the bond between those", "bonds_to_form": ["Al61–As60", "C66–Ga50"], "bonds_to_break": ["Al61–C66"], "bonds_free_to_break_or_stay": ["As60–Ga50"]}, "outcome": "One saddle was found on the path.", "values": [{"quantity": "barrier", "definition": "The energy of the saddle less that of the adsorbed complex. The path itself starts 0.20 eV above the latter, and no barrier between those two was calculated.", "eV": {"r²SCAN+rVV10": 0.25, "HSE06-D3(BJ)": 0.26, "rev-vdW-DF2": 0.25, "RPBE": 0.12, "ωB97M-V": 0.2}, "agreement": "The slab's 4 methods with dispersion span 0.06 eV, or 24% of r²SCAN+rVV10's value.", "zero_point_term_to_add_eV": {"r²SCAN+rVV10": -0.01}}, {"quantity": "saddle's energy from the gas", "definition": "The energy of the saddle less that of the reactants apart. It's negative where the saddle lies below the gas's level.", "eV": {"r²SCAN+rVV10": -0.98, "HSE06-D3(BJ)": -1.17, "rev-vdW-DF2": -0.7, "RPBE": 0.11, "ωB97M-V": -1.03}, "agreement": "The slab's 4 methods with dispersion agree on the sign, and span 0.47 eV, or 48% of r²SCAN+rVV10's value. RPBE, without dispersion, has the opposite sign to r²SCAN+rVV10.", "zero_point_term_to_add_eV": {"r²SCAN+rVV10": 0.06}}, {"quantity": "reverse barrier", "definition": "The energy of the saddle less that of the path's end.", "eV": {"r²SCAN+rVV10": 0.33, "HSE06-D3(BJ)": 0.39, "rev-vdW-DF2": 0.35, "RPBE": 0.11, "ωB97M-V": 0.38}, "agreement": "The slab's 4 methods with dispersion span 0.06 eV, or 18% of r²SCAN+rVV10's value.", "zero_point_term_to_add_eV": {"r²SCAN+rVV10": -0.01}}, {"quantity": "adsorption energy", "definition": "The energy of the adsorbed complex less that of the reactants apart. It's negative where the gas binds, before it reacts. Only places near the reacting sites were searched.", "eV": {"r²SCAN+rVV10": -1.24, "HSE06-D3(BJ)": -1.42, "rev-vdW-DF2": -0.95, "RPBE": -0.01, "ωB97M-V": -1.22}, "agreement": "The slab's 4 methods with dispersion agree on the sign, and span 0.47 eV, or 38% of r²SCAN+rVV10's value.", "zero_point_term_to_add_eV": {"r²SCAN+rVV10": 0.08}}, {"quantity": "reaction energy", "definition": "The energy of the path's end less that of the reactants apart. It's negative where the step releases energy. The product is the minimum in which this path ends, and may not be the lowest.", "eV": {"r²SCAN+rVV10": -1.32, "HSE06-D3(BJ)": -1.56, "rev-vdW-DF2": -1.05, "RPBE": 0.0, "ωB97M-V": -1.41}, "agreement": "The slab's 4 methods with dispersion agree on the sign, and span 0.51 eV, or 39% of r²SCAN+rVV10's value.", "zero_point_term_to_add_eV": {"r²SCAN+rVV10": 0.07}}, {"quantity": "reaction energy to the lowest product found", "definition": "The same equation's energy, to the lowest product of a separate search over sites and conformers, which a learned potential proposed and DFT relaxed. No path to that product was calculated. This case's series take this value. Its route or site, before it relaxed: with the molecule's Al brought to an As atom bonded to three Ga, and its C to a Ga atom bonded to three As, across the bond between those. In it Ga50 is bonded to C62, As56, As44 and As60; As60 is bonded to Ga54, Ga37, Al61 and Ga50; Al61 is bonded to C66, C70, As60 and As58; C62 is bonded to H65, H64, H63 and Ga50.", "eV": {"r²SCAN+rVV10": -1.42, "HSE06-D3(BJ)": -1.65, "rev-vdW-DF2": -1.13, "RPBE": -0.26, "ωB97M-V": -1.41}, "agreement": "The slab's 4 methods with dispersion agree on the sign, and span 0.52 eV, or 37% of r²SCAN+rVV10's value. RPBE, without dispersion, has the same sign as r²SCAN+rVV10."}], "rate_constants": {"about": "log₁₀ of rates in s⁻¹ over one saddle at one site, by harmonic transition-state theory. Each takes its method's energies, and r²SCAN+rVV10's quantum vibrations of the atoms that the zero-point terms cover, with those under 50 cm⁻¹ raised to that. The spread is that of the methods with dispersion. It isn't the whole error, since tunnelling, other paths, anharmonic motion and the other atoms' entropy are left out. None is given where a barrier is too low for the theory, or from a molecule that the method binds by under 3kT. They haven't been checked against measurements, and aren't rates of growth or etching.", "tables": [{"of": "From the gas over the saddle. It's for a free site and an ideal gas at 1 Torr, and holds while adsorbed molecules mostly desorb again. None is given where they would mostly fill the site.", "rates": [{"celsius": 400, "log10_per_second": {"r²SCAN+rVV10": null, "HSE06-D3(BJ)": null, "rev-vdW-DF2": 4.0, "RPBE": -2.0, "ωB97M-V": null}}]}, {"of": "From the adsorbed complex over the saddle. The molecule can desorb instead, so this doesn't rank gases by how readily they react.", "rates": [{"celsius": 100, "log10_per_second": {"r²SCAN+rVV10": 9.5, "HSE06-D3(BJ)": 9.4, "rev-vdW-DF2": 9.5, "RPBE": null, "ωB97M-V": 10.2}, "spread_in_decades": 0.8}, {"celsius": 200, "log10_per_second": {"r²SCAN+rVV10": 10.2, "HSE06-D3(BJ)": 10.1, "rev-vdW-DF2": 10.2, "RPBE": null, "ωB97M-V": 10.8}, "spread_in_decades": 0.7}, {"celsius": 300, "log10_per_second": {"r²SCAN+rVV10": 10.7, "HSE06-D3(BJ)": 10.6, "rev-vdW-DF2": 10.7, "RPBE": null, "ωB97M-V": 11.1}, "spread_in_decades": 0.5}, {"celsius": 400, "log10_per_second": {"r²SCAN+rVV10": 11.0, "HSE06-D3(BJ)": 10.9, "rev-vdW-DF2": 11.0, "RPBE": null, "ωB97M-V": 11.4}, "spread_in_decades": 0.5}]}, {"of": "Backwards from the path's end over the saddle.", "rates": [{"celsius": 100, "log10_per_second": {"r²SCAN+rVV10": 8.0, "HSE06-D3(BJ)": 7.2, "rev-vdW-DF2": 7.8, "RPBE": 11.0, "ωB97M-V": 7.4}, "spread_in_decades": 0.8}, {"celsius": 200, "log10_per_second": {"r²SCAN+rVV10": 9.0, "HSE06-D3(BJ)": 8.3, "rev-vdW-DF2": 8.8, "RPBE": 11.3, "ωB97M-V": 8.5}, "spread_in_decades": 0.7}, {"celsius": 300, "log10_per_second": {"r²SCAN+rVV10": 9.6, "HSE06-D3(BJ)": 9.1, "rev-vdW-DF2": 9.4, "RPBE": 11.5, "ωB97M-V": 9.2}, "spread_in_decades": 0.5}, {"celsius": 400, "log10_per_second": {"r²SCAN+rVV10": 10.0, "HSE06-D3(BJ)": 9.6, "rev-vdW-DF2": 9.9, "RPBE": 11.6, "ωB97M-V": 9.7}, "spread_in_decades": 0.4}]}]}, "notes": ["In the potential, 1 of the 27 paths that were found reached the product with no saddle."], "states": {"about": "All of these are r²SCAN+rVV10's, unless a key names another method. An atom's number is its place in the cell, and a bonded neighbour is any atom within about 1.3 times the sum of the covalent radii, which at a saddle can be a mere contact. Energies count from the surface before the step, with any arriving gas far away. An imaginary wavenumber is from DFT's curvature along a direction that the optimiser's model gave, so its size is a lower limit. A slab's gap and edges are those of the whole thin slab at its k-points, surface states and underside included, so they aren't the material's own. Those points omit Γ, so they can overstate even the slab's gap, and serve only to compare states. Where a molecule has no bound empty level, its LUMO is a state of its box. The dipole is the whole cell's, and is positive where its positive end is on top.", "in_order": [{"state": "the surface before the step", "is": "a minimum", "lengths_Å": {"As60–Ga50": 2.42}, "bonded_neighbours_Å": {"Ga50": "As44 2.41, As60 2.42, As56 2.42", "As60": "Ga50 2.42, Ga54 2.42, Ga37 2.47"}, "bader_charges_e": {"Ga50": 0.68, "As60": -0.63}, "gap_eV": {"r²SCAN+rVV10": 1.69, "HSE06-D3(BJ)": 2.03}, "band_edges_from_the_vacuum_eV": {"r²SCAN+rVV10": {"highest_filled": -5.54, "lowest_empty": -3.85}, "HSE06-D3(BJ)": {"highest_filled": -5.7, "lowest_empty": -3.67}}, "dipole_e_Å": 0.0}, {"state": "the arriving gas", "is": "a molecule of AlC₃H₉", "lengths_Å": {"Al61–C66": 1.95}, "bonded_neighbours_Å": {"Al61": "C62 1.95, C66 1.95, C70 1.95", "C66": "H67 1.09, H68 1.09, H69 1.10, Al61 1.95"}, "bader_charges_e": {"Al61": 2.35, "C66": -0.75}, "homo_lumo_gap_eV": {"r²SCAN+rVV10": 5.74, "HSE06-D3(BJ)": 6.39}}, {"state": "the adsorbed complex", "is": "a minimum off the path, the lowest that was found with the gas whole, which may lie at another site", "energy_eV": -1.24, "lengths_Å": {"Al61–C66": 1.96, "Al61–As55": 2.53, "C70–Ga52": 2.07}, "bonded_neighbours_Å": {"Ga52": "C70 2.07, As58 2.46, As56 2.48, As46 2.48", "As55": "Ga51 2.43, Ga49 2.44, Ga40 2.51, Al61 2.53", "Al61": "C62 1.95, C66 1.96, C70 2.28, H73 2.02, As55 2.53", "C66": "H68 1.09, H67 1.09, H69 1.10, Al61 1.96", "C70": "H71 1.09, H72 1.09, H73 1.10, Ga52 2.07, Al61 2.28"}, "bader_charges_e": {"Ga52": 0.88, "As55": -1.05, "Al61": 2.32, "C66": -0.74, "C70": -0.61, "sum over the atoms from the gas": 0.22}, "gap_eV": {"r²SCAN+rVV10": 1.68, "HSE06-D3(BJ)": 2.03}, "dipole_e_Å": 0.2, "other_bonds_since_the_reactants": "Ga52–C70, As55–Al61 and Al61–H73 formed"}, {"state": "the path's start", "is": "a minimum", "energy_eV": -1.04, "lengths_Å": {"Al61–As60": 2.53, "C66–Ga50": 2.15, "Al61–C66": 2.19, "As60–Ga50": 2.51}, "other_bonds_since_the_reactants": "Ga50–Al61 formed"}, {"state": "the saddle", "is": "a saddle", "energy_eV": -0.98, "lengths_Å": {"Al61–As60": 2.44, "C66–Ga50": 2.03, "Al61–C66": 2.63, "As60–Ga50": 2.5}, "angles_deg": {"C66–Al61–As60": 90, "Ga50–As60–Al61": 77, "Al61–C66–Ga50": 82, "As60–Ga50–C66": 104}, "imaginary_wavenumber_per_cm": 48, "bonded_neighbours_Å": {"Ga50": "C66 2.03, As44 2.44, As56 2.46, As60 2.50", "As60": "Ga54 2.41, Ga37 2.44, Ga50 2.50, Al61 2.44", "Al61": "C62 1.94, C70 1.95, As60 2.44", "C66": "H69 1.09, H68 1.10, H67 1.10, Ga50 2.03"}, "bader_charges_e": {"Ga50": 0.89, "As60": -1.18, "Al61": 2.3, "C66": -0.51, "sum over the atoms from the gas": 0.3}, "gap_eV": {"r²SCAN+rVV10": 1.69, "HSE06-D3(BJ)": 2.04}, "dipole_e_Å": 0.25}, {"state": "the path's end", "is": "a minimum", "energy_eV": -1.32, "lengths_Å": {"Al61–As60": 2.44, "C66–Ga50": 1.97, "Al61–C66": 4.85, "As60–Ga50": 2.56}, "bonded_neighbours_Å": {"Ga50": "C66 1.97, As56 2.45, As44 2.47, As60 2.56", "As60": "Ga54 2.42, Ga37 2.47, Ga50 2.56, Al61 2.44", "Al61": "C62 1.95, C70 1.95, As60 2.44", "C66": "H69 1.09, H68 1.09, H67 1.09, Ga50 1.97"}, "bader_charges_e": {"Ga50": 0.94, "As60": -1.18, "Al61": 2.25, "C66": -0.39, "sum over the atoms from the gas": 0.32}, "gap_eV": {"r²SCAN+rVV10": 1.7, "HSE06-D3(BJ)": 2.05}, "dipole_e_Å": 0.29}]}, "structures": {"about": "Positions in Å of the reacting groups and the atoms that hold them, with the vacuum along +z. The slab is periodic in its plane, so two bonded atoms may be printed a cell apart. The minima and saddles are r²SCAN+rVV10's.", "the path's start": "Ga37 2.03 8.52 12.21; As44 3.99 4.23 12.26; Ga50 4.02 5.82 14.11; Ga54 -0.07 6.01 13.79; As56 5.96 7.26 14.46; As60 1.95 7.23 14.28; Al61 2.57 6.12 16.47; C62 3.43 7.37 17.68; H63 3.73 6.89 18.61; H64 2.75 8.18 17.94; H65 4.32 7.82 17.24; C66 4.01 4.58 15.87; H67 4.23 4.81 16.92; H68 4.99 4.22 15.53; H69 3.33 3.73 15.82; C70 0.99 5.02 16.86; H71 1.14 4.40 17.75; H72 0.11 5.64 17.04; H73 0.75 4.33 16.04", "the saddle": "Ga37 2.02 8.56 12.20; As44 4.01 4.23 12.27; Ga50 4.06 5.70 14.22; Ga54 -0.12 5.97 13.75; As56 5.97 7.25 14.45; As60 1.98 7.09 14.15; Al61 2.33 6.74 16.53; C62 3.45 7.98 17.51; H63 3.79 7.57 18.47; H64 2.88 8.89 17.74; H65 4.33 8.28 16.95; C66 3.93 4.73 15.99; H67 4.05 5.32 16.92; H68 4.83 4.11 15.98; H69 3.08 4.06 16.08; C70 0.93 5.59 17.26; H71 1.22 5.16 18.22; H72 0.01 6.17 17.42; H73 0.68 4.76 16.59", "the path's end": "Ga37 2.01 8.46 12.18; As44 4.00 4.27 12.30; Ga50 4.15 5.65 14.35; Ga54 -0.12 6.04 13.79; As56 6.00 7.26 14.47; As60 2.03 7.07 14.22; Al61 1.90 9.02 15.68; C62 3.60 9.67 16.36; H63 3.91 9.03 17.20; H64 3.53 10.69 16.75; H65 4.43 9.61 15.66; C66 3.93 4.62 16.01; H67 3.92 5.32 16.86; H68 4.77 3.94 16.14; H69 3.01 4.05 16.00; C70 0.19 9.70 16.33; H71 0.29 10.69 16.77; H72 -0.62 9.71 15.59; H73 -0.17 9.03 17.12"}, "run_times": ["search for the step's paths with the learned potential PET-MAD and D3(BJ) (73 atoms): 1,528 s on 16 vCPUs (AMD EPYC).", "first guesses at the step's saddles with the learned potential PET-MAD and D3(BJ) (73 atoms): 236 s on 16 vCPUs (AMD EPYC).", "searches for saddles and their ends with a learned potential, and not DFT, 3 runs (73 atoms): 2 to 131 s each on one shared H100.", "turning groups about their bonds, with no energies: 3 s on 4 vCPUs (AMD EPYC).", "relaxations with a learned potential, and not DFT, 2 runs (73 atoms): 33 to 52 s each on one shared H100.", "checks of the proposed structures with the learned potential PET-MAD and D3(BJ), 2 runs (73 atoms): 18 to 134 s each on 8 vCPUs (AMD EPYC, Intel Xeon).", "r²SCAN+rVV10 relaxation in our DFT code, with the learned potential PET-MAD choosing the steps, 9 runs (60 to 73 atoms): 80 to 366 s each on 16 vCPUs (AMD EPYC, Intel Xeon).", "r²SCAN+rVV10 single point in our DFT code, with a search for lower electronic states, 12 runs (60 to 73 atoms): 117 to 432 s each on 16 vCPUs (AMD EPYC, Intel Xeon).", "r²SCAN+rVV10 relaxation of a molecule in our DFT code, with the learned potential PET-MAD choosing the steps (13 atoms): 20 s on 8 vCPUs (AMD EPYC).", "r²SCAN+rVV10 single point of a molecule in our DFT code, with a search for lower electronic states (13 atoms): 33 s on 8 vCPUs (AMD EPYC).", "r²SCAN+rVV10 search for saddles and their ends in our DFT code, with the learned potential PET-MAD choosing the steps (73 atoms): 6,439 s on 16 vCPUs (Intel Xeon).", "search for the lowest product with the learned potential PET-MAD and D3(BJ) (73 atoms): 297 s on 16 vCPUs (AMD EPYC).", "rev-vdW-DF2 single point in our DFT code, with a search for lower electronic states, 2 runs (60 to 73 atoms): 87 to 101 s each on 16 vCPUs (AMD EPYC).", "RPBE single point in our DFT code, with a search for lower electronic states, 2 runs (60 to 73 atoms): 103 to 266 s each on 16 vCPUs (AMD EPYC, Intel Xeon).", "HSE06-D3(BJ) single point in our DFT code, with a search for lower electronic states (73 atoms): 24 s on one H100.", "ωB97M-V single point in our DFT code, with a search for lower electronic states (73 atoms): 67 s on one H100.", "rev-vdW-DF2 single point of a molecule in our DFT code, with a search for lower electronic states (13 atoms): 16 s on 8 vCPUs (AMD EPYC).", "RPBE single point of a molecule in our DFT code, with a search for lower electronic states (13 atoms): 9 s on 8 vCPUs (AMD EPYC).", "HSE06-D3(BJ) single point of a molecule in our DFT code, with a search for lower electronic states (13 atoms): 20 s on 8 vCPUs (AMD EPYC).", "ωB97M-V single point of a molecule in our DFT code, with a search for lower electronic states (13 atoms): 58 s on 8 vCPUs (AMD EPYC).", "HSE06-D3(BJ) single point in our DFT code, with a search for lower electronic states (60 atoms): 18 s on one H200.", "ωB97M-V single point in our DFT code, with a search for lower electronic states (60 atoms): 56 s on one H200.", "rev-vdW-DF2 single points on 3 structures in our DFT code, with a search for lower electronic states (73 atoms): 448 s on 16 vCPUs (Intel Xeon).", "RPBE single points on 3 structures in our DFT code, with a search for lower electronic states (73 atoms): 1,131 s on 16 vCPUs (Intel Xeon).", "HSE06-D3(BJ) single points on 3 structures in our DFT code, with a search for lower electronic states (73 atoms): 73 s on one H100.", "ωB97M-V single points on 3 structures in our DFT code, with a search for lower electronic states (73 atoms): 194 s on one H100.", "r²SCAN+rVV10 force constants by finite differences in our DFT code, 4 runs (60 to 73 atoms): 773 to 6,098 s each on 16 vCPUs (AMD EPYC, Intel Xeon).", "r²SCAN+rVV10 force constants by finite differences in our DFT code (13 atoms): 259 s on 8 vCPUs (AMD EPYC)."]}